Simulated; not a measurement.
{"formula": "AcNpO4(OH)2", "space_group": "P-1", "property": "Mössbauer parameters", "of": {"nucleus": "237Np"}, "method": {"name": "r²SCAN", "program": "dft", "known_error": "In our tests its isomer shifts missed 6 measured ones by 6 mm/s on average, of a range of 92."}, "notes": ["The parameters are for atoms at rest. They are calculated with harder PAW data than usual. Velocities are for the γ ray of 59.54 keV. The coupling is eQVzz, for the ground level's tabulated quadrupole moment Q of +3886 mb (Stone, IAEA, INDC(NDS)-0833, 2021).", "The isomer shift is against NpAl₂, from the density at the nucleus by a straight line that is fitted to the measured shifts of 6 sites. So few sites, of which only one is in a metal, make the known error itself unsure. The one of Np(VI) was missed by 16 mm/s when it was left out of the fit. We haven't compared this nucleus's calculated couplings with measured ones.", "Spin–orbit coupling is left out, which can move the gradients at and beside Np. In our tests it moved some heavy elements' by next to nothing, and Bi's in Bi₂Se₃ by over half.", "The remaining notes are on the crystal's structure and ground state.", "Where empty 5f levels set the gap, that in r²SCAN can be far narrower than a hybrid functional's, and we haven't tested it against measurement.", "With spin–orbit coupling a gap in r²SCAN is usually too narrow, so it needn't be nearer the real one than the gap without."], "structure": {"cell": {"a": 4.848, "b": 5.799, "c": 5.841, "alpha": 67.05, "beta": 74.42, "gamma": 67.17}, "sites": [["Ac", "1a", 0, 0, 0], ["Np", "1h", 0.5, 0.5, 0.5], ["O", "2i", 0.1078, 0.7324, 0.7235], ["O", "2i", 0.2405, 0.5285, 0.2934], ["O", "2i", 0.4539, 0.1713, 0.7399], ["H", "2i", 0.0662, 0.3115, 0.2787]], "relaxed_in": "r²SCAN", "starting_structure": "a calculated one from the Alexandria database"}, "values": {"sites": {"Np": {"isomer_shift_mm_per_s": -81, "quadrupole_coupling_mm_per_s": -127.69, "Vzz_1e21_V_per_m2": -65.3, "asymmetry": 0.73, "Vzz_axis": "at 86° to its shortest bond (to O)"}}}, "ground_state": {"method": "r²SCAN", "program": "dft", "energy_above_hull_meV_per_atom": 23, "magnetic_order": "none"}, "run_times": {"this_property": ["r²SCAN single point with electric field gradients (10 atoms, 294 k-points, 800 eV cutoff): 36 s on 16 vCPUs (Intel Xeon)."]}}